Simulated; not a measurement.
{"formula": "MnS2", "space_group": "Fd-3m", "property": "Bader charges", "method": {"name": "r²SCAN, with Bader's analysis of the density", "program": "our DFT code", "known_error": "In our tests on over 100 crystals, our DFT code's and VASP's mean charges of an element differed by 0.01 e in the median, and by about 0.3 e at most, in perchlorates, where our DFT code's match a calculation with all the electrons."}, "notes": ["A Bader charge is not an oxidation state: in a salt it's usually smaller, and in an alloy it also counts how the atoms share the space.", "Our own script averages the atoms' charges, and gives any maximum of the density on a bond between two like atoms of a non-metal or metalloid to those atoms.", "Electrons between the atoms, as in an electride, count as an atom's unless the density has a maximum there.", "The remaining notes are on the crystal's structure and ground state.", "r²SCAN can give a metal moments that are too large, or that the real one lacks, and can choose the wrong order.", "r²SCAN's large moments on Mn made several metals' volumes over 5% too large in our tests."], "caution": "The crystal's structure or ground state is in some doubt; see the notes after the results.", "values": {"mean_charges_e": {"Mn": 1.35, "S": -0.67}, "mean_basin_volumes_Å3": {"Mn": 9.0, "S": 23.4}}, "structure": {"origin_choice": 2, "cell": {"a": 9.627}, "sites": [["Mn", "16c", 0, 0, 0], ["S", "32e", 0.2435, 0.2435, 0.2435]], "relaxed_in": "r²SCAN", "starting_structure": "a calculated one from the Materials Project"}, "ground_state": {"method": "r²SCAN", "program": "our DFT code", "energy_above_hull_meV_per_atom": 9, "magnetic_order": "ferromagnetic"}, "notes_on_the_results": {"notes": ["The remaining notes are on the crystal's structure and ground state.", "The crystal lies 9 meV per atom above another structure of this formula, one built by analogy with a form of VS₂, in space group P-3m1.", "The gap depends on the magnetic order: on the k-points of the final runs in r²SCAN, an order with opposed spins at +5.5 meV per Mn has a gap of about 0.4 eV, where the given order has none.", "The ground state's bands, in r²SCAN, touch or overlap only slightly, and that functional can close a real gap."]}, "run_times": {"this_property": ["Our DFT code, r²SCAN single point with Bader charges (12 atoms, 8×8×8 k-mesh, spin-polarised): 38 s on 4 vCPUs (AMD EPYC)."]}}